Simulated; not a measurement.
{"formula": "Rb3Sc3PaS8", "space_group": "R-3m", "property": "Bader charges", "method": {"name": "r²SCAN+rVV10, with Bader's analysis of the density", "program": "our DFT code", "known_error": "In our tests on over 100 crystals, our DFT code's and VASP's mean charges of an element differed by 0.01 e in the median, and by about 0.3 e at most, in perchlorates, where our DFT code's match a calculation with all the electrons."}, "notes": ["Sites are numbered by element in the order of the structure's list, and are given only where an element's atoms differ by 0.05 e or more.", "A Bader charge is not an oxidation state: in a salt it's usually smaller, and in an alloy it also counts how the atoms share the space.", "Our own script averages the atoms' charges, and gives any maximum of the density on a bond between two like atoms of a non-metal or metalloid to those atoms.", "The values leave out spin–orbit coupling.", "The remaining notes are on the crystal's structure and ground state.", "Few compounds of Pa have been made, so a missing competing phase is likelier than usual.", "A partly filled 5f shell has several states in r²SCAN, and a calculation can end in one that is up to 0.1 eV per atom above the lowest, with another gap and another ranking of the magnetic orders.", "r²SCAN puts the filled 5f levels of protactinium too high and the empty ones too low, so the real gap may be much wider than r²SCAN's.", "With spin–orbit coupling a gap in r²SCAN+rVV10 is usually too narrow, so it needn't be nearer the real one than the gap without.", "r²SCAN+rVV10 can choose the wrong magnetic order, or give one to a crystal that really has none."], "caution": "The crystal's structure or ground state is in some doubt; see the notes after the results.", "values": {"mean_charges_e": {"Rb": 0.81, "Sc": 1.89, "Pa": 2.22, "S": -1.29}, "charges_of_unlike_sites_e": {"S1": -1.35, "S2": -1.27}, "mean_basin_volumes_Å3": {"Rb": 27.3, "Sc": 10.3, "Pa": 19.7, "S": 31.5}}, "structure": {"cell": {"a": 7.701, "c": 22.998}, "sites": [["Rb", "9d", 0.5, 0, 0.5], ["Sc", "9e", 0.5, 0, 0], ["Pa", "3a", 0, 0, 0], ["S", "6c", 0, 0, 0.2728], ["S", "18h", 0.1603, 0.8397, 0.6042]], "relaxed_in": "r²SCAN+rVV10", "starting_structure": "a calculated one from the Alexandria database"}, "ground_state": {"method": "r²SCAN+rVV10", "program": "our DFT code", "energy_above_hull_meV_per_atom": 13, "magnetic_order": "ferromagnetic", "kind_of_order_is_decided_in_this_method": false}, "notes_on_the_results": {"notes": ["The basins leave out 2% of the cell, where the density is under 0.001 electrons per bohr³.", "The remaining notes are on the crystal's structure and ground state.", "The ground state's moments on protactinium are the spins alone, without the orbital moments that spin–orbit coupling brings. The real moments on protactinium, and their order, may be quite different, or they may vanish.", "The magnetic order is undecided, since the lowest states are too close to rank with confidence. The spins lie 7.7 Å or more apart and hardly couple, so they would be paramagnetic at all but the lowest temperatures."]}, "run_times": {"this_property": ["Our DFT code, r²SCAN+rVV10 single point with Bader charges (15 atoms, 128 k-points, spin-polarised): 44 s on 16 vCPUs (Intel Xeon)."]}}